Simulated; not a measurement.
{"formula": "Ti4Co", "space_group": "I4/m", "property": "magnetic ground state among collinear orders", "method": {"name": "r²SCAN", "program": "dft", "known_error": "On metals of V to Ni other than oxides and halides in our tests, it told rightly whether a magnet has a net moment or is an antiferromagnet in 82 of 96, made strong magnets' net moments 14% too large on average, and gave moments to 13 of 22 that have no magnetic order. Its competing phases and elements may have used any of our builds. Put on one zero, their energies agreed within 0.13 meV per atom in nine of ten, but about one magnetic run in fifty ended in another state."}, "notes": ["The moments are spins alone, and a site's is that within a sphere whose radius is about 0.4 of its atom's shortest bond.", "The polarisation is averaged over about 0.1 eV.", "Moments that are too large can reverse the polarisation's sign, as they do in iron.", "r²SCAN puts the magnetic metals Cr, Fe and Co too low in energy beside many of their compounds, so one that has been made can seem unstable, most of all where that element is among its competing phases.", "In our tests r²SCAN made most magnetic metals' net moments too large, a few by over half. A weak moment can be several times too large, and even a large one may not be real."], "caution": "Some of these results are doubtful; see the notes after them.", "values": {"magnetic_order": "ferrimagnetic", "kind_of_order_is_decided_in_this_method": true, "net_moment_μB_per_formula_unit": 0.01, "magnetisation_T": 0.002, "site_moments_μB": {"Ti": 0.18, "Co": -1.23}, "spin_polarisation_at_fermi_level_percent": 2, "list_of_orders": [{"order": "parallel spins on Co", "energy_meV_per_magnetic_atom": 0}, {"order": "spins opposed in none of the Co–Co pairs at 3.04 Å and 1/4 at 5.28 Å", "energy_meV_per_magnetic_atom": 9.0}, {"order": "spins opposed in none of the Co–Co pairs at 3.04 Å and half at 5.28 Å", "energy_meV_per_magnetic_atom": 26}, {"order": "spins opposed in none of the Co–Co pairs at 3.04 Å and all at 5.28 Å", "energy_meV_per_magnetic_atom": 44}, {"order": "spins opposed in all of the Co–Co pairs at 3.04 Å and half at 5.28 Å", "energy_meV_per_magnetic_atom": 66}]}, "structure": {"cell": {"a": 7.149, "c": 3.037}, "sites": [["Ti", "8h", 0.22, 0.4127, 0], ["Co", "2a", 0, 0, 0]], "relaxed_in": "r²SCAN", "starting_structure": "a guess, made by putting other elements into a known structure and scaling its cell"}, "ground_state": {"method": "r²SCAN", "program": "dft", "energy_above_hull_meV_per_atom": 48}, "notes_on_the_results": {"notes": ["By their coarse meshes of k-points, the list's energies can be several meV off.", "The sites' moments are largely cancelled by an opposed spin that is spread over the other atoms and between them.", "This is the lowest state found from eight collinear starts. The list's distances and energies, per Co, are from rougher runs with fewer k-points, on the structure relaxed from parallel spins. With the full k-points, and relaxed only where that promised a gain, the best other state of short period whose large spins aren't parallel (spins opposed in none of the pairs at 3.04 Å and half at 5.28 Å) lies 26 meV per Co higher. An order that turns over less often, as with two layers up and two down, or unevenly, as with one spin in four, lies closer to parallel spins, at +10.0 meV per Co with the full k-points, but isn't counted as the best other state. The list leaves out further states, from +56 up."]}}